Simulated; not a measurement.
{"formula": "SiAs", "space_group": "C2/m", "property": "point defect", "of": {"defect": "As vacancy", "site": ["As", "4i", 0.3496, 0, 0.9524]}, "method": {"name": "r²SCAN+rVV10 supercell at one k-point, searched from several starting structures in PBEsol, corrected for its size, and set against HSE06's band edges", "program": "VASP 6.6.1, with our DFT code for the band edges and the permittivity, and pydefect 0.10.1 for the correction", "known_error": "This sort of defect wasn't checked systematically, but donors' levels deeper than 0.1 eV were 0.4 eV from measured ones on average, and anion vacancies' 0.6 eV; formation energies were 0.5 eV off for Schottky and Frenkel pairs, nearly all in halides, and a like calculation of neutral oxygen vacancies was 0.8 eV off."}, "notes": ["Charges from +3 to −3 were calculated, in a supercell of 48 atoms whose images lie 9.8 Å apart. There, at one mean-value k-point, away from Γ, VASP relaxed 23 defect structures with PBEsol, and then, with r²SCAN+rVV10, the best at each charge that the defect held. A relaxation stops, often at its first step in the second functional, once it is predicted to gain under 4 meV more in the first or 8 meV in the second, and that gain is counted. One that runs out of steps may have up to 50 meV left. The size correction (after Kumagai and Oba) uses a static permittivity of 7.7 to 11.7 by axis. Of three sites it is on the one that is lowest at a charge of +1, by 0.06 and 0.21 eV in PBEsol. Its other charges were started only there, and on another site its levels may differ.", "The remaining notes are on the crystal's structure and ground state.", "The gap in r²SCAN+rVV10 is typically 20 to 30% too narrow, by our tests."], "caution": "Some of these results are doubtful; see the notes after them.", "structure": {"cell": {"a": 16.235, "b": 3.67, "c": 9.63, "beta": 107.04}, "sites": [["Si", "4i", 0.0665, 0, 0.0901], ["Si", "4i", 0.2629, 0, 0.7063], ["Si", "4i", 0.368, 0, 0.5853], ["As", "4i", 0.0383, 0, 0.322], ["As", "4i", 0.3342, 0, 0.3282], ["As", "4i", 0.3496, 0, 0.9524]], "relaxed_in": "r²SCAN+rVV10", "starting_structure": "a calculated one from the Open Quantum Materials Database"}, "values": {"host_band_gap_eV": 1.52, "stable_charges": [1, 0, -1, -2], "further_charges_may_be_stable": true, "transition_levels": [{"charges": "+1/0", "above_valence_band_eV": 0.12, "below_conduction_band_eV": 1.41}, {"charges": "0/-1", "above_valence_band_eV": 0.52, "below_conduction_band_eV": 1.0}, {"charges": "-1/-2", "above_valence_band_eV": 1.5, "below_conduction_band_eV": 0.03}], "formation_energy_with_fermi_level_at_valence_band_top_eV": {"+1": 2.43, "0": 2.54, "-1": 3.07, "-2": 4.56}, "formation_energy_with_fermi_level_in_mid_gap_eV": 2.3, "growth_for_these_energies": {"favours_the_defect": "most", "chemical_potentials_from_elements_at_0_K_eV": {"As": -0.23}, "in_equilibrium_with": ["elemental Si"]}, "opposite_growth": {"chemical_potentials_from_elements_at_0_K_eV": {"As": -0.09}, "in_equilibrium_with": ["solid SiAs₂ from the Materials Project"], "adds_to_formation_energy_eV": 0.14}, "unpaired_electrons": {"+1": 0, "0": 1, "-1": 0, "-2": 1}, "capture_of_a_carrier": {"charge_before": 0, "captures": "electron", "zero_phonon_line_eV": 1.0, "relaxation_energy_eV": 0.17, "mean_phonon_energy_meV": 32, "huang_rhys_factor": 5.3, "classical_barrier_to_nonradiative_capture_eV": 1.05, "emission_peak_if_radiative_eV": 0.84, "emission_width_at_300_K_eV": 0.23}}, "ground_state": {"method": "r²SCAN+rVV10", "program": "our DFT code", "energy_above_hull_meV_per_atom": 0, "magnetic_order": "none"}, "notes_on_the_results": {"notes": ["Aligned by the mean electrostatic potential, HSE06's valence-band top lies 0.18 eV below r²SCAN+rVV10's, and its conduction-band bottom 0.20 eV above r²SCAN+rVV10's, whose gap is 1.15 eV with the supercell's settings. Unless it is said below, a deep level stays put while those edges move, so its depth changes by that edge's shift.", "At a charge of +1, its 3 nearest Si (at first 2.39 Å away) move about 0.15 Å inwards. At a charge of 0, with one unpaired electron and 38% of the atoms' spin on two Si, its 3 nearest Si (at first 2.39 Å away) move by 0.1 to 0.5 Å inwards. At a charge of −1, its 3 nearest Si (at first 2.39 Å away) move by 0.1 to 0.7 Å inwards. At a charge of −2, with one unpaired electron and 31% of the atoms' spin on one Si, its 3 nearest Si (at first 2.39 Å away) move by 0.1 to 0.9 Å inwards.", "At a charge of 0 the defect can capture an electron from the conduction-band bottom, which frees 1.00 eV. The atoms then move, by 1.9 amu^½ Å in mass-weighted distance, and give 0.17 eV to phonons, so the emission peaks at 0.84 eV. By the forces that set off that motion, the phonons' mean energy is 32 meV, and so the Huang–Rhys factor is 5.3. That makes the band 0.17 eV wide at half its height in the cold, and 0.23 eV at 300 K. The two states' parabolas cross 1.1 eV up, which is the classical barrier to capture without light. Any error in HSE06's gap passes into these energies. Stiff modes rule the phonons' mean energy, so the Huang–Rhys factor is a lower bound. In our tests in GaN, this method's emission peaks were 0.15 to 0.9 eV too low.", "That near the conduction-band bottom, and at so high a charge, (−1/−2) may not lie in the gap at all, given the error of the correction for the cell's size.", "A separate search, for the crystal's doping limits, found this defect lower, with a formation energy at the valence-band top of 4.25 eV at a charge of −2, though perhaps on another site. So a stable charge or a level may be missing or wrong here.", "These numbers aren't settled, and are only for information. With the Fermi level at the valence-band top, the formation energy came out at 6.39 eV at a charge of −3.", "The level (+1/0) lies inside r²SCAN's own valence band, and would leave the gap if it moved with that edge to HSE06's. The level (−1/−2) lies inside r²SCAN's own conduction band, and would leave the gap if it moved with that edge to HSE06's."]}, "run_times": {"this_property": ["Our DFT code, r²SCAN single point, 2 runs (12 atoms): 6 s (36 k-points) and 26 s (144 k-points) on 4 vCPUs (Intel Xeon).", "Our DFT code, r²SCAN single point with band energies, 5 runs (12 atoms): from 7 s (36 k-points, bands at 15 k-points) to 22 s (36 k-points, bands at 90 k-points) on 4 vCPUs, summing to 61 s.", "Our DFT code, HSE06 single point with band energies (12 atoms, 60 k-points, bands at 4 k-points): 1.9 min on 16 vCPUs (AMD EPYC).", "Our DFT code, r²SCAN DFPT Γ-point phonons, permittivity and Born charges with their ground state (12 atoms, 96 k-points, further k-points of its own for the field's response): 77 s on 16 vCPUs (AMD EPYC).", "pydefect, finite-size charge corrections, 26 runs: 2 to 3 s each on 4 vCPUs (AMD EPYC), summing to 67 s.", "Its runs, timed or not, include those on the perfect crystal, and any on an element, but not those behind its hull of competing phases."]}}